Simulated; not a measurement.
{"formula": "Ca3Bi2", "space_group": "P-3m1", "property": "relaxed structure and formation energy", "method": {"name": "r²SCAN+rVV10", "program": "dft", "known_error": "On compounds with a large volume per atom in our tests, it missed measured formation enthalpies by 0.06 eV per atom and volumes by 1.7% on average. Its competing phases and elements may have used one too. Put on one zero, their energies agreed within 0.13 meV per atom in nine of ten, but about one magnetic run in fifty ended in another state."}, "notes": ["A learned potential took the relaxation's first steps, and DFT finished it. No distortion of lower symmetry was looked for, except any that an order of spins or orbitals brings, so the crystal may be unstable against one.", "The values with spin–orbit coupling rest on a further run, with no atom moved. All the others leave it out. In our tests on four compounds of Pb, formation energies lay 0.12 eV per atom below measured enthalpies on average without the coupling, and 0.03 below with it.", "The hull is built from a list of measured and predicted phases of these elements, in the same method. Most of those were relaxed by a learned potential and then loosely by DFT, which in a few left the potential's cell as it was.", "Without spin–orbit coupling, which lowers free atoms of Tl, Pb, Bi and Po, the cohesive energy is too high.", "A label such as Ca1 counts that element's sites, in the structure's order.", "The formation energy is relative to fcc Ca and rhombohedral Bi.", "Without spin–orbit coupling, the gap in r²SCAN+rVV10 of a compound of Pb, Bi or Po can be far wider than the real one, as it is in PbTe and Bi₂Te₃.", "With spin–orbit coupling a gap in r²SCAN+rVV10 is usually too narrow, so it needn't be nearer the real one than the gap without."], "values": {"formation_energy_eV_per_atom": -1.029, "energy_above_hull_meV_per_atom": 27, "cohesive_energy_eV_per_atom": 3.38, "band_gap_eV": 1.02, "gap_is_direct": false, "least_direct_gap_eV": 1.08, "density_g_per_cm3": 5.11, "volume_Å3_per_atom": 35.0, "magnetic_order": "none", "formation_energy_with_spin_orbit_eV_per_atom": -1.005, "band_gap_with_spin_orbit_eV": 0.78, "least_direct_gap_with_spin_orbit_eV": 0.87, "dimensions_of_bonding": 3, "is_polar": false, "nearest_neighbours_Å": {"Ca–Bi": 3.13}, "neighbours": {"Ca1": "6 Bi at 3.42 Å and 6 Ca at 3.92 Å", "Ca2": "4 Bi (3 at 3.13 and 1 at 3.30 Å) and 6 Ca (3 at 3.86 and 3 at 3.92 Å)", "Bi": "7 Ca (3 at 3.13, 1 at 3.30 and 3 at 3.42 Å)"}, "lowest_mixture_of_other_formulas": [{"formula": "Ca5Bi3", "space_group": "Pnma", "share_of_atoms": 0.533, "formation_energy_eV_per_atom": -1.048, "structure_is_from": "the Materials Project"}, {"formula": "Ca4Bi3", "space_group": "I-43d", "share_of_atoms": 0.467, "formation_energy_eV_per_atom": -1.034, "structure_is_by_analogy": true}], "energy_above_that_mixture_meV_per_atom": 13}, "measured": ["Measured: formation enthalpy -448 kJ/mol (La2O3 type (D5_2), 298 K)."], "structure": {"cell": {"a": 5.206, "c": 7.456}, "sites": [["Ca", "1a", 0, 0, 0], ["Ca", "2d", "1/3", "2/3", 0.3376], ["Bi", "2d", "1/3", "2/3", 0.7802]], "relaxed_in": "r²SCAN+rVV10", "before_relaxation": {"source": "a calculated one from the Open Quantum Materials Database", "space_group": "P-3m1", "cell": {"a": 5.208, "c": 7.592}, "sites": [["Ca", "1a", 0, 0, 0], ["Ca", "2d", "1/3", "2/3", 0.3422], ["Bi", "2d", "1/3", "2/3", 0.7822]]}}, "notes_on_the_results": {"notes": ["The crystal lies 27 meV per atom above another structure of this formula, one from our own calculations in space group Pnma. That structure has a formation energy of −1.056 eV per atom and 33.4 Å³ per atom, and is listed with 20 atoms in its primitive cell. On its own mesh of k-points, that structure's gap is 0.9 eV in r²SCAN+rVV10 (a full calculation, which looks between those k-points, may find it up to 1 eV narrower, or closed).", "The relaxed crystal is itself among the listed phases, one built by analogy with a form of Mg₃Bi₂.", "No moments survive from a start with parallel spins.", "The band gap is indirect, from Γ to K. The least direct gap lies at Γ."]}, "run_times": {"relaxation_and_ground_state": ["The learned potential PET-MAD, first guess at the structure, which DFT may not use (5 atoms): 14 s on 4 vCPUs (AMD EPYC).", "r²SCAN+rVV10 single point, 3 runs (5 atoms): from 6 s (36 k-points) to 9 s (240 k-points) on 4 vCPUs (AMD EPYC), summing to 23 s.", "r²SCAN+rVV10 relaxation (5 atoms, 75 k-points, 6 steps): 10 s on 4 vCPUs (AMD EPYC).", "r²SCAN+rVV10 single point with band energies, 2 runs (5 atoms, 75 k-points): 7 s (bands at 16 k-points) and 11 s (bands at 61 k-points) on 4 vCPUs (AMD EPYC).", "r²SCAN+rVV10+SOC single point with band energies (5 atoms, 36 k-points, bands at 9 k-points): 10 s on 4 vCPUs (AMD EPYC).", "r²SCAN+rVV10+SOC single point with band energies (5 atoms, 36 k-points, with a search for the band edges over many further k-points): 8 s on 16 vCPUs (AMD EPYC).", "Together these used 7.1 vCPU-minutes."]}}